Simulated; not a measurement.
{"defect": "Si in place of Hf", "place": "1.8 Å into the amorphous HfO₂ from interface 1, amorphous InGa₃Zn₂O₈ under amorphous HfO₂", "stack": "amorphous HfO₂ on amorphous InGa₃Zn₂O₈", "series": ["Si on the Hf site of amorphous HfO₂ in a stack of amorphous HfO₂ on amorphous InGa₃Zn₂O₈, by its depth at interface 1, amorphous InGa₃Zn₂O₈ under amorphous HfO₂"], "model": "The clean cell has 260 atoms and is 11.0 × 11.0 Å in the plane. It repeats 14 Å of amorphous InGa₃Zn₂O₈ and 12 Å of amorphous HfO₂, with no vacuum. The periodic stack has 14 Å of amorphous InGa₃Zn₂O₈ and 12 Å of amorphous HfO₂, with two abrupt interfaces and no hydrogen. Both glasses were melted and quenched together, with walls to keep their cations from mixing, on the learned potential NEP89, and then annealed on the learned potential PET-MAD, while a restraint kept the layers from polarising along the normal. This one was chosen from 8 that r²SCAN relaxed, by their energies, gaps, built-in fields and odd coordinations. It was quenched as InGaZnO₄, and Ga then replaced half of the In, evenly in depth and on the sites with fewer neighbours. r²SCAN aged it by keeping whichever of 601 local disturbances lowered it, and relaxed its atoms and its period at a fixed area. The glass rearranged on that replacement, with atoms moving by up to 2.3 Å, so a site may have other neighbours than in the InGaZnO₄ stack. It is one model of many possible local structures.", "method": "Plane-wave PAW DFT in our DFT code, with waves that fade out about a cutoff of 510 eV and end at 561, the one k-point (¼, ¼, ¼) and 0.01 eV of Gaussian smearing. The meta-GGA r²SCAN and the screened hybrid HSE06 each relaxed all the atoms, at a fixed lattice. The learned potential PET-MAD, which knows no charge, relaxed 40 starts near this site and proposed 15 forms. Rough neutral single points, and then the relaxed states' orbitals, suggested which charges could be stable with the Fermi level between about 0.0 and 4.5 eV on HSE06's scale below. No charge past ±4 was tried, nor past ±2 in a cell that differs from the clean one only by an O atom or an added H. r²SCAN relaxed the likeliest forms, and some that were built by rule, with the charge 0 or −1. In each charge that it held, it also relaxed any new form among the lowest two that another learned potential found from those forms and 32 or more distortions. That search had two rounds, whose starts and forms are counted together, repeats included. The second had more and other distortions, and handed up to twice as many forms to r²SCAN. HSE06 relaxed the lowest of them and further starts, with the charge 0 or −1. Each charge's lowest state was then solved again, in every functional, with a free spin and a search for lower electronic states. A charge counts only if it stays at the defect. Its periodic images are removed by this study's own solution of Komsa and Pasquarello's model, with a Gaussian charge and a fitted dipole between layers of calculated permittivity, lined up at the far atoms. As a check, HSE06 relaxed each state again in a cell of twice the area, without that search. A layer's band edges are calculated apart, in the same functional on a k-mesh, and lined up by the potential at its inner atoms. They are the bulk material's, and lack a thin layer's confinement, though a monolayer's are those of the lone sheet. A crystal's have r²SCAN's shift from spin–orbit coupling, which nothing else has, and a glass's lie in the tails of its bands. No energy has vibrations or temperature.", "known_errors": "Against 10 measured levels of dangling bonds at Si and SiC under SiO₂, HSE06 was 0.58 eV off on average (28% of the gap). That failed our check, as it did no better between like cases than predicting no change. On Si its +1/0 levels were on average 0.31 eV too low (28%), and its 0/−1 levels 0.13 eV too high (12%). On SiC those of a C adatom over a second-layer C, which may not be the measured centre, were 2.01 eV too high (62%). Against 46 measured levels of main-group defects in bulk crystals, placed in the middle of such stacks' channels, HSE06 gave a value for 43, and was 0.13 eV off on average (7% of the gap). That missed our marks, but beat predicting no change between like cases. Against 24 measured levels of transition metals placed likewise, HSE06 was 0.18 eV off on average (13% of the gap). That passed our check. Against 9 measured levels in insulators, which are less surely assigned, HSE06 gave a value for 7, and was 0.54 eV off on average (8% of the insulator's calculated gap), mostly too low. That missed our marks, but beat predicting no change between like cases. Against 36 measured valence offsets at insulators, HSE06 was 0.73 eV off on average (36% of their size), mostly too low. That missed our marks, but beat predicting no change between like cases. HSE06's isotropic hyperfine couplings were a median of 22% from 9 measured ones. That missed our marks, but beat predicting no change between like cases. A 4×4 k-mesh moved r²SCAN's formation energies of seven defects by up to 0.03 eV (about 1%) in a stack on Si that is 12 Å wide, and a Si vacancy's by 0.18 eV (about 5%) in one of 11 Å. The search for forms had one round unless the method says two, and it can miss a lower one, above all in a glass. After one round, a harder search put some charge over 0.1 eV lower in r²SCAN in 18 of 70 random defects, by 0.55 eV on average (19% of those formation energies) and up to 1.3. After two, a third round did so in 8 of 50 others, by 0.47 eV on average (23% of those formation energies) and up to 1.0. A state with fewer than two unpaired electrons had our DFT code's light search for lower electronic states, and its standard one lowered none of 180 such states. In 139 defects, VASP's r²SCAN levels on the same structures differed by 0.02 eV on average (0.8% of the first layer's HSE06 gap).", "notes": ["In charge 0 the atoms ended in different forms in HSE06 and r²SCAN, so part of their difference is one of structure.", "None of the other charges that were tried gave HSE06 a deep level in that range. This cell can't show a shallow level.", "The defect may have further levels in its own layer's wider gap, since a charge whose orbital lies in the bands of amorphous InGa₃Zn₂O₈ can't be kept on it here.", "In HSE06 the valence band of amorphous HfO₂ reaches into the gap of amorphous InGa₃Zn₂O₈, to 0.55 eV, so a level or a Fermi level under that lies in that band."], "conventions": "Edges, levels and orbitals count from each functional's own valence edge of amorphous InGa₃Zn₂O₈, where that layer comes nearest to the defect. A formation energy has the Fermi level there, and exchanges atoms with Si and hcp Hf. A solid element has its r²SCAN structure, a dense k-mesh, and no spin unless it's Cr, Mn, Fe, Co or Ni. A hybrid's energy for a metal is a doubtful zero, as the program often warned there of an unstable state, and its search lowered Co and Ni by 0.1 to 0.3 eV an atom. Atoms keep their numbers in the clean stack. The near atoms' places count from the defect's centre, with z across the layers. Each is at its periodic image nearest that, so a bond may cross the cell's edge. An IAO charge is an atom's charge in our DFT code's intrinsic atomic orbitals.", "the_site_in_the_clean_stack_in_HSE06": {"atoms": [{"atom": "Hf174", "bonds_angstrom": ["O 1.977", "O 2.006", "O 2.016", "O 2.018", "O 2.129"], "iao_charge": 1.57}]}, "band_edges_eV": {"HSE06": {"amorphous InGa₃Zn₂O₈": {"valence": 0.0, "conduction": 2.86}, "amorphous HfO₂": {"valence": 0.55, "conduction": 6.1}}, "HISS": {"amorphous InGa₃Zn₂O₈": {"valence": 0.0, "conduction": 3.81}, "amorphous HfO₂": {"valence": 0.59, "conduction": 6.94}}, "TASK": {"amorphous InGa₃Zn₂O₈": {"valence": 0.0, "conduction": 2.71}, "amorphous HfO₂": {"valence": 0.41, "conduction": 5.73}}, "r²SCAN": {"amorphous InGa₃Zn₂O₈": {"valence": 0.0, "conduction": 1.71}, "amorphous HfO₂": {"valence": 0.44, "conduction": 4.88}}}, "lowest held charges as the Fermi level rises through the gap of amorphous InGa₃Zn₂O₈": {"HSE06": ["0"], "HISS": ["0"], "TASK": ["0"], "r²SCAN": ["0"]}, "charge_states": [{"charge": "0", "formation_energy_eV": {"HSE06": 2.33, "HISS": 2.42, "r²SCAN": 2.51}, "in_HSE06": {"net_spin_moment_mu_B": 0, "atoms": [{"atom": "Si261", "bonds_angstrom": {"O117": 1.629, "O201": 1.638, "O210": 1.64, "O130": 1.678}, "bond_angles_degrees": [103.7, 106.4, 108.7, 110.9, 112.8, 113.9], "iao_charge": 1.71}, {"atom": "Ga2", "bonds_angstrom": {"O78": 1.807, "O90": 1.852, "O212": 1.879, "O249": 1.921}, "bond_angles_degrees": [89.7, 97.3, 101.7, 104.4, 115.1, 141.3], "iao_charge": 1.06, "iao_charge_in_the_clean_stack": 1.06}, {"atom": "O195", "bonds_angstrom": {"Ga15": 1.962, "Hf143": 2.085, "Hf144": 2.253}, "bond_angles_degrees": [89.7, 100.6, 104.6], "iao_charge": -0.8, "iao_charge_in_the_clean_stack": -0.8}, {"atom": "In28", "bonds_angstrom": {"O104": 2.025, "O63": 2.095, "O78": 2.106, "O257": 2.211, "O80": 2.294}, "iao_charge": 1.18, "iao_charge_in_the_clean_stack": 1.16}, {"atom": "O132", "bonds_angstrom": {"Ga9": 1.808, "Zn58": 1.882, "Zn48": 2.0}, "bond_angles_degrees": [106.9, 108.1, 112.6], "iao_charge": -1.06, "iao_charge_in_the_clean_stack": -1.03}, {"atom": "O117", "bonds_angstrom": {"Si261": 1.629, "Hf178": 2.029}, "bond_angles_degrees": [130.9], "iao_charge": -0.87, "iao_charge_in_the_clean_stack": -0.76}, {"atom": "Hf164", "bonds_angstrom": {"O221": 1.942, "O248": 2.009, "O198": 2.059, "O88": 2.075, "O201": 2.338}, "iao_charge": 1.61, "iao_charge_in_the_clean_stack": 1.61}], "new_bonds_angstrom": {"In28–O257": 2.21, "O117–Si261": 1.63, "O130–Si261": 1.68, "O201–Si261": 1.64, "O210–Si261": 1.64}, "broken_bonds_angstrom": {"Ga2–O195": 2.57, "In28–O132": 2.58, "O117–Hf164": 2.86}, "largest_move_of_a_host_atom_angstrom": {"within 5 Å": 1.29, "beyond": 0.39}, "included_correction_for_periodic_images_eV": -0.01, "near_atoms_angstrom": {"Si261": [0.0, 0.0, 0.0], "O117": [1.44, 0.73, -0.17], "O201": [-0.29, 0.09, 1.61], "O210": [0.03, -1.58, -0.44], "O130": [-1.11, 0.92, -0.86], "Ga11": [-0.93, 0.68, -2.74], "O89": [-2.7, -1.59, 0.12], "Hf173": [-1.1, -2.91, 0.69], "O257": [-0.03, -0.87, -3.1], "Hf164": [1.14, 1.71, 2.5], "Hf178": [3.32, 0.08, 0.22], "O137": [2.87, -1.92, -0.14], "O88": [2.69, 0.38, 2.14], "O139": [0.25, -2.76, 2.2], "Hf167": [-0.42, -1.16, 3.41], "Hf143": [-2.42, 2.79, -0.64], "O198": [-0.19, 3.25, 2.15], "O221": [0.34, 0.8, 4.02], "O78": [-2.37, 0.02, -3.64], "O63": [-2.64, -3.06, -2.42], "In28": [-1.74, -1.97, -3.96], "O195": [-3.43, 2.33, -2.41], "O248": [2.53, 2.9, 3.32], "Hf144": [-5.34, 1.46, -1.58], "O104": [-0.61, -3.51, -4.63], "Ga2": [-3.93, 0.65, -4.29], "O80": [-1.72, -1.22, -6.13], "Ga15": [-4.39, 3.98, -2.87], "O212": [5.44, 1.4, -3.73], "O249": [-3.24, 1.35, -5.94], "O90": [-4.83, -0.86, -4.87], "O132": [-3.48, -3.31, -5.32], "Zn48": [-3.69, -1.57, -6.28], "Zn58": [-5.02, -3.6, -4.28], "Ga9": [-3.34, -4.72, -6.45]}}, "change of HSE06's formation energy in a cell of twice the area, eV": -0.03, "higher_forms_without_the_electronic_search": {"r²SCAN": [{"eV_higher": 0.11, "net_spin_moment_mu_B": 0, "new_bonds_angstrom": {"Zn60–O213": 2.02, "O64–Hf173": 2.06, "O89–Si261": 1.66, "O130–Si261": 1.65, "O136–Hf147": 2.4, "Hf161–O257": 2.25, "O201–Si261": 1.62, "O210–Si261": 1.65}, "broken_bonds_angstrom": {"O64–Hf180": 3.03, "O89–Hf173": 2.88, "O109–Hf147": 3.01, "Hf161–O213": 3.18}}, {"eV_higher": 0.17, "net_spin_moment_mu_B": 0, "new_bonds_angstrom": {"In26–O257": 2.27, "O117–Si261": 1.64, "O130–Si261": 1.67, "O201–Si261": 1.63, "O210–Si261": 1.65}, "broken_bonds_angstrom": {"In26–O211": 3.24}}, {"eV_higher": 0.56, "net_spin_moment_mu_B": 0, "new_bonds_angstrom": {"Zn55–O210": 2.11, "O73–Hf164": 2.38, "O117–Si261": 1.63, "O130–Si261": 1.68, "Hf173–O201": 2.06, "Hf178–O242": 2.11, "O201–Si261": 1.6, "O257–Si261": 1.69}, "broken_bonds_angstrom": {"Zn55–O182": 2.87, "Hf164–O201": 3.65, "Hf167–O201": 2.96, "Hf172–O242": 3.09, "Hf176–O221": 3.3}}]}}], "to_add_to_HSE06's_formation_energies_eV": {"with Hf from amorphous HfO₂ that is in equilibrium with the element O": -10.39}, "charges_tried_and_not_held": {"HSE06": {"−1": "an electron lay in the stack's own empty states, wholly or in part"}, "r²SCAN": {"−1": "an electron lay in the stack's own empty states, wholly or in part"}}, "agreement_of_the_functionals": {"formation_energies_of_one_sign": "1 of 1"}, "run_times": ["r²SCAN relaxation in our DFT code (260 atoms): 227 s on 16 vCPUs (AMD EPYC).", "search of the defect's forms with the learned potential PET-MAD, 2 runs (260 atoms): 410 to 416 s each on 16 vCPUs (AMD EPYC).", "r²SCAN single point with a search for lower states in our DFT code (260 atoms): 201 s on 32 vCPUs (AMD EPYC).", "r²SCAN rough single points on the proposed forms in our DFT code, 5 runs (260 atoms): 107 to 325 s each on 16 vCPUs (AMD EPYC 9755, Intel Xeon 6975P-C).", "r²SCAN relaxation in our DFT code, 11 runs (260 atoms): 16 to 30 s each on one H100.", "relaxations with a learned potential, and not DFT, 2 runs (260 atoms): 12 to 14 s each on one shared H100.", "r²SCAN single point with a search for lower states in our DFT code (260 atoms): 19 s on one H100.", "HSE06 relaxation in our DFT code (260 atoms): 405 s on 32 vCPUs (AMD EPYC).", "HSE06 single point with a search for lower states in our DFT code (260 atoms): 1,134 s on 32 vCPUs (AMD EPYC).", "HSE06 relaxation in our DFT code, 4 runs (260 to 520 atoms): 25 to 80 s each on one H100.", "HSE06 single point with a search for lower states in our DFT code (260 atoms): 66 s on one H100.", "HISS single point with a search for lower states in our DFT code (260 atoms): 82 s on one H100.", "HISS single point with a search for lower states in our DFT code (260 atoms): 1,857 s on 32 vCPUs (Intel Xeon).", "TASK single point with a search for lower states in our DFT code (260 atoms): 19 s on one H100.", "TASK single point with a search for lower states in our DFT code (260 atoms): 219 s on 32 vCPUs (AMD EPYC).", "HSE06 relaxation in our DFT code (520 atoms): 54 s on one H200."]}